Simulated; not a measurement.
{"formula": "Ba5Pt2In", "space_group": "I4/mcm", "property": "electric field gradients and quadrupole couplings", "method": {"name": "r²SCAN", "program": "dft", "known_error": "These runs use the DFT code's usual PAW data, as the ground state did."}, "notes": ["The gradients are for atoms at rest. Vzz is the tensor's principal value of largest size. A coupling is the size of eQVzz/h, for the isotope's tabulated quadrupole moment Q (Stone, IAEA, INDC(NDS)-0833, 2021). A site's number counts its element's sites in the structure's order.", "Spin–orbit coupling is left out, which can move the gradients at and beside Pt and In. In our tests it moved some heavy elements' by next to nothing, and Bi's in Bi₂Se₃ by over half.", "We haven't compared a gradient at Pt with measurement, so the known error doesn't cover it.", "The gradients are those of the magnetic state, whose order, uneven filling of the orbitals or slight distortion can give a site a gradient or an asymmetry that the structure's symmetry forbids. Where it makes a site's atoms differ, the largest is given. An NQR line leaves out the hyperfine field of that order, which would split it."], "caution": "Some of these results are doubtful; see the notes after them.", "structure": {"cell": {"a": 8.632, "c": 16.147}, "sites": [["Ba", "4c", 0, 0, 0], ["Ba", "16l", 0.1714, 0.6714, 0.1326], ["Pt", "8h", 0.3794, 0.8794, 0], ["In", "4a", 0, 0, 0.25]], "relaxed_in": "r²SCAN", "starting_structure": "a guess, made by putting other elements into another crystal's structure, and relaxing or resizing it with learned potentials"}, "values": {"sites": {"Ba1": {"Vzz_1e21_V_per_m2": 2.16, "asymmetry": 0.0, "isotope": "137Ba", "quadrupole_coupling_size_MHz": 12.3, "highest_NQR_line_MHz": 6.15}, "Ba2": {"Vzz_1e21_V_per_m2": 3.33, "asymmetry": 0.56, "isotope": "137Ba", "quadrupole_coupling_size_MHz": 19.0, "highest_NQR_line_MHz": 9.99}, "Pt": {"Vzz_1e21_V_per_m2": -16.3, "asymmetry": 0.26, "Vzz_axis": "at right angles to c (towards a neighbouring Pt)"}, "In": {"Vzz_1e21_V_per_m2": -4.2, "asymmetry": 0.0, "isotope": "115In", "quadrupole_coupling_size_MHz": 78.5, "highest_NQR_line_MHz": 13.1}}}, "ground_state": {"method": "r²SCAN", "program": "dft", "energy_above_hull_meV_per_atom": 17, "magnetic_order": "ferromagnetic"}, "notes_on_the_results": {"notes": ["The gradient at Pt is what is left of large parts that cancel.", "At Ba1, Ba2 and In, a coarser mesh of k-points may change the gradient by up to a quarter, or by 0.04 × 10²¹ V/m² where it is small.", "The remaining notes are on the crystal's structure and ground state.", "DFT often gives a metal weak moments that the real one lacks, so this one's may not be real."]}, "run_times": {"this_property": ["r²SCAN single point with electric field gradients (16 atoms, 392 k-points, spin-polarised): 55 s on 16 vCPUs (AMD EPYC).", "r²SCAN single point with electric field gradients on a coarser k-mesh as a check (16 atoms, 147 k-points, spin-polarised): 80 s on 4 vCPUs (Intel Xeon).", "Together these used 20 vCPU-minutes."]}}